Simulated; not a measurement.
{"formula": "Mg2MnTaO6", "space_group": "P1", "property": "infrared spectrum", "method": {"name": "r²SCAN+U (U = 1.7 eV on Mn), from the harmonic vibrations at Γ and the Born charges, with those charges from Berry phases, and with the electronic permittivity in HSE06", "program": "dft", "known_error": "In our tests of r²SCAN on 200 measured infrared and Raman lines of 41 crystals, half of the frequencies were within 1.6% and nine in ten within 7%, soft ones worst, but no intensity was compared with a measurement; none of those tests was on a magnet."}, "notes": ["In our tests HSE06's electronic permittivity was 5% below the measured one in MnO, and 7 to 25% below PBEsol+U's in four oxides.", "By symmetry, the optical modes are 27A, seen in both Raman and infrared spectra.", "Only a few kinds of bond are examined in naming a mode's motion, so it may also stretch others.", "The lines are at their harmonic, transverse frequencies. Stability away from Γ wasn't calculated. Intensities are areas, averaged over directions and for a mole of the formula as it's written. A relative one has the largest as 100. Only the main shares of the kinetic energy are given.", "The values leave out spin–orbit coupling.", "The remaining notes are on the crystal's structure and ground state.", "In our tests on oxides, the gap in r²SCAN with a U missed measured ones by 0.5 eV on average, and was about as often too wide as too narrow.", "r²SCAN+U can choose the wrong magnetic order, or give one to a crystal that really has none."], "caution": "The crystal's structure or ground state is in some doubt; see the notes after the results.", "structure": {"cell": {"a": 5.047, "b": 5.168, "c": 5.405, "alpha": 62.71, "beta": 89.7, "gamma": 61.67}, "sites": [["Mg", "1a", 0, 0, 0], ["Mg", "1a", 0.4957, 0.9979, 0.507], ["Mn", "1a", 0.2809, 0.429, 0.8741], ["Ta", "1a", 0.7842, 0.4231, 0.3769], ["O", "1a", 0.073, 0.2521, 0.1678], ["O", "1a", 0.1808, 0.2471, 0.6768], ["O", "1a", 0.4099, 0.5234, 0.1594], ["O", "1a", 0.5608, 0.526, 0.669], ["O", "1a", 0.7065, 0.8772, 0.2028], ["O", "1a", 0.8854, 0.9477, 0.6644]], "relaxed_in": "r²SCAN+U (U = 1.7 eV on Mn)", "starting_structure": "a calculated one from the Alexandria database"}, "values": {"infrared_active_lines": 27, "strongest_line_cm-1": 467, "its_intensity_km_per_mol": 1343, "total_intensity_km_per_mol": 10547, "highest_polar_longitudinal_frequency_cm-1": 806, "lines": [{"frequency_cm-1": 162, "symmetry": "A", "relative_intensity": 13, "raman_active": true, "kinetic_energy": "Mg 39%, O 27%, Ta 22%"}, {"frequency_cm-1": 197, "symmetry": "A", "relative_intensity": 22, "raman_active": true, "kinetic_energy": "Mn 42%, Ta 32%"}, {"frequency_cm-1": 219, "symmetry": "A", "relative_intensity": 32, "raman_active": true, "kinetic_energy": "O 56%, Ta 17%"}, {"frequency_cm-1": 229, "symmetry": "A", "relative_intensity": 8, "raman_active": true, "kinetic_energy": "O 38%, Mg 32%, Ta 21%"}, {"frequency_cm-1": 244, "symmetry": "A", "relative_intensity": 62, "raman_active": true, "kinetic_energy": "O 46%, Mn 28%, Ta 16%"}, {"frequency_cm-1": 254, "symmetry": "A", "relative_intensity": 27, "raman_active": true, "kinetic_energy": "O 74%, Mg 15%"}, {"frequency_cm-1": 275, "symmetry": "A", "relative_intensity": 14, "raman_active": true, "kinetic_energy": "O 64%, Mn 15%"}, {"frequency_cm-1": 293, "symmetry": "A", "relative_intensity": 28, "raman_active": true, "kinetic_energy": "Mg 45%, O 42%"}, {"frequency_cm-1": 302, "symmetry": "A", "relative_intensity": 21, "raman_active": true, "kinetic_energy": "O 59%, Mn 19%, Mg 17%"}, {"frequency_cm-1": 320, "symmetry": "A", "relative_intensity": 3, "raman_active": true, "kinetic_energy": "Mg 51%, O 36%"}, {"frequency_cm-1": 338, "symmetry": "A", "relative_intensity": 17, "raman_active": true, "kinetic_energy": "O 48%, Mg 42%"}, {"frequency_cm-1": 363, "symmetry": "A", "relative_intensity": 24, "raman_active": true, "kinetic_energy": "Mg 58%, O 23%"}, {"frequency_cm-1": 371, "symmetry": "A", "relative_intensity": 19, "raman_active": true, "kinetic_energy": "Mg 46%, O 41%"}, {"frequency_cm-1": 384, "symmetry": "A", "relative_intensity": 2, "raman_active": true, "kinetic_energy": "Mg 44%, O 28%, Mn 23%"}, {"frequency_cm-1": 405, "symmetry": "A", "relative_intensity": 26, "raman_active": true, "kinetic_energy": "O 59%, Mg 38%"}, {"frequency_cm-1": 420, "symmetry": "A", "relative_intensity": 7, "raman_active": true, "kinetic_energy": "O 75%"}, {"frequency_cm-1": 439, "symmetry": "A", "relative_intensity": 70, "raman_active": true, "kinetic_energy": "O 73%, Mg 24%"}, {"frequency_cm-1": 452, "symmetry": "A", "relative_intensity": 33, "raman_active": true, "kinetic_energy": "O 83%, Mg 15%"}, {"frequency_cm-1": 467, "symmetry": "A", "relative_intensity": 100, "raman_active": true, "kinetic_energy": "O 75%, Mg 20%"}, {"frequency_cm-1": 490, "symmetry": "A", "relative_intensity": 51, "raman_active": true, "kinetic_energy": "O 89%"}, {"frequency_cm-1": 516, "symmetry": "A", "relative_intensity": 38, "raman_active": true, "kinetic_energy": "O 94%"}, {"frequency_cm-1": 537, "symmetry": "A", "relative_intensity": 19, "raman_active": true, "kinetic_energy": "O 95%", "motion": "stretches Ta–O and Mn–O"}, {"frequency_cm-1": 561, "symmetry": "A", "relative_intensity": 38, "raman_active": true, "kinetic_energy": "O 97%", "motion": "stretches Ta–O"}, {"frequency_cm-1": 575, "symmetry": "A", "relative_intensity": 35, "raman_active": true, "kinetic_energy": "O 95%", "motion": "stretches Mn–O and Ta–O"}, {"frequency_cm-1": 610, "symmetry": "A", "relative_intensity": 45, "raman_active": true, "kinetic_energy": "O 97%", "motion": "stretches Ta–O and Mn–O"}, {"frequency_cm-1": 632, "symmetry": "A", "relative_intensity": 29, "raman_active": true, "kinetic_energy": "O 96%", "motion": "stretches Ta–O"}, {"frequency_cm-1": 787, "symmetry": "A", "relative_intensity": 3, "raman_active": true, "kinetic_energy": "O 100%", "motion": "stretches Ta–O"}]}, "ground_state": {"method": "r²SCAN+U", "program": "dft", "energy_above_hull_meV_per_atom": 44, "magnetic_order": "ferromagnetic", "kind_of_order_is_decided_in_this_method": false}, "notes_on_the_results": {"notes": ["The Born charges, as means over directions and each element's atoms, are 2.10 for Mg, 3.66 for Mn, 6.69 for Ta and −2.43 for O. A line's dipole needn't follow from the mean Born charges, since their principal values run from −4.45 to −1.36 for O.", "The remaining notes are on the crystal's structure and ground state.", "The magnetic order is undecided, since the lowest states are too close to rank with confidence.", "The gap depends on the order: in r²SCAN+U and on the same k-points, another state, with opposed spins and no net moment, has a gap that is 0.42 eV wider."]}, "run_times": {"this_property": ["r²SCAN+U finite-difference Γ-point phonons with their ground state (10 atoms, 6×6×6 k-mesh, spin-polarised): 9.5 min on 16 vCPUs (Intel Xeon).", "r²SCAN+U single point with Berry-phase polarisation, 61 runs (10 atoms, 392 k-points, spin-polarised): 12 to 82 s each on 16 vCPUs, summing to 27 min.", "HSE06 single point (10 atoms, 80 k-points, spin-polarised): 89 s on 16 vCPUs (AMD EPYC).", "HSE06 DFPT permittivity and Born charges with their ground state (10 atoms, 80 k-points, further k-points of its own for the field's response, spin-polarised): 3.1 min on 16 vCPUs (AMD EPYC).", "Together these used 11 vCPU-hours."]}}